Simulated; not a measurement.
{"formula": "Ac2SbH3", "space_group": "C2/m", "property": "Mössbauer parameters", "of": {"nucleus": "121Sb"}, "method": {"name": "r²SCAN", "program": "dft", "known_error": "In our tests its isomer shifts missed 16 measured ones by 0.5 mm/s on average, and its quadrupole couplings missed 83 measured ones of various elements, three of them Sb's, by 10% in the median."}, "notes": ["The parameters are for atoms at rest. Velocities are for the γ ray of 37.13 keV. The coupling is eQVzz, for the ground level's tabulated quadrupole moment Q of −543 mb (Stone, IAEA, INDC(NDS)-0833, 2021).", "The isomer shift is against InSb, from the density at the nucleus by a straight line that is fitted to the measured shifts of 16 sites. In our tests that line put InSb itself at +0.47 mm/s, and not at zero. How well it ranks similar crystals hasn't been tested.", "Spin–orbit coupling is left out, which can move the gradients at and beside Sb. In our tests it moved some heavy elements' by next to nothing, and Bi's in Bi₂Se₃ by over half.", "The remaining notes are on the crystal's structure and ground state.", "The gap in r²SCAN is typically 20 to 30% too narrow, by our tests."], "values": {"sites": {"Sb": {"isomer_shift_mm_per_s": 1.29, "quadrupole_coupling_mm_per_s": -2.16, "Vzz_1e21_V_per_m2": 4.92, "asymmetry": 0.23, "Vzz_axis": "towards a neighbouring Ac"}}}, "structure": {"cell": {"a": 16.527, "b": 4.324, "c": 7.854, "beta": 114.92}, "sites": [["Ac", "4i", 0.0276, 0, 0.2627], ["Ac", "4i", 0.2946, 0, 0.3047], ["Sb", "4i", 0.3689, 0, 0.9525], ["H", "4i", 0.0946, 0, 0.6211], ["H", "4i", 0.1935, 0, 0.4788], ["H", "4i", 0.4362, 0, 0.5808]], "relaxed_in": "r²SCAN", "starting_structure": "a calculated one from the Alexandria database"}, "ground_state": {"method": "r²SCAN", "program": "dft", "energy_above_hull_meV_per_atom": 21, "magnetic_order": "none"}, "notes_on_the_results": {"notes": ["By Löwdin's projections, Sb's valence shell holds 1.45 s and 3.74 p electrons, of which the p orbital along the axis of Vzz holds 1.23 electrons, and the two across it 1.26 each on average. These counts move charge from anions to cations, so they compare only between sites with like neighbours, and to about 0.03 electron. In our tests an imbalance of under 0.2 electron followed the gradient poorly. In a few test crystals an s electron was worth about −19 mm/s of shift, and a p electron +1."]}, "run_times": {"this_property": ["r²SCAN single point with electric field gradients (12 atoms, 160 k-points): 28 s on 4 vCPUs (Intel Xeon).", "r²SCAN single point (12 atoms, 160 k-points): 41 s on 4 vCPUs (Intel Xeon).", "Together these used 4.6 vCPU-minutes."]}}